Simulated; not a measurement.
{"formula": "Ru2IrO6", "space_group": "P321", "property": "orbital make-up of the electronic states", "method": {"name": "r²SCAN, with Löwdin's projections of the states", "program": "our DFT code", "known_error": "In our tests on 61 crystals, our DFT code and VASP agreed within 0.05 eV on a centre and 1 point on a share nine times in ten, but another choice of orbitals often changes a share by 10 to 60% of itself, and typically moves a centre by 0.1 eV, or by 0.3 for an early metal's d and 0.7 for a metal's p."}, "notes": ["Our DFT code projects the states on free atoms' orbitals, made orthogonal by Löwdin's method, and our own script averages over energy, so counts and shares are approximate.", "A shell's centre is the mean energy of the middle 80% of its filled states, over all its element's atoms, and its marks are the means around their 10% and 90% points. Its count includes its share of the bonds, so a formally empty shell has one too.", "What a shell has below the lowest energy that is counted, as in the 2s bands of N, O and F, is left out, so its count can be short.", "Energies are from the Fermi level, and states are counted down to −12 eV. A shell may have gaps between its marks, so its centre is a mean and needn't be a level. Weight in a distant band can pull a mark far out, and the centre too.", "Densities of states are of both spins, and are converged to about 5%, except beside narrow peaks and in dips. Those at the Fermi level are averaged over about 0.1 eV, so beside a steep edge they take in its tail.", "The rest of the states lies in shells that aren't named, such as most elements' outer s, or in no orbital, as between the atoms. Most metals' empty p shells aren't projected on, so their neighbours' counts and shares take in part of that weight.", "These states are calculated without spin–orbit coupling, which would split Ir 5d.", "The remaining notes are on the crystal's structure and ground state.", "Without a U, r²SCAN can turn an insulating oxide or halide with moments into a metal.", "The magnetic orders were compared without spin–orbit coupling, which is strong on Ru, and can change which is lowest.", "r²SCAN can give a metal moments that are too large, or that the real one lacks, and can choose the wrong order."], "structure": {"cell": {"a": 8.675, "c": 4.314}, "sites": [["Ru", "3e", 0.3511, 0, 0], ["Ru", "3f", 0.6851, 0, 0.5], ["Ir", "1a", 0, 0, 0], ["Ir", "2d", "1/3", "2/3", 0.4932], ["O", "6g", 0.105, 0.2252, 0.2336], ["O", "6g", 0.1104, 0.5715, 0.2478], ["O", "6g", 0.2125, 0.4404, 0.7322]], "relaxed_in": "r²SCAN", "starting_structure": "a calculated one from the Alexandria database"}, "values": {"filled_shells": {"Ru 4d": {"electrons_per_atom": 6.0, "centre_eV": -3.56, "lower_mark_eV": -7.8, "upper_mark_eV": -0.6}, "Ir 5d": {"electrons_per_atom": 6.7, "centre_eV": -3.63, "lower_mark_eV": -7.8, "upper_mark_eV": -0.5}, "O 2p": {"electrons_per_atom": 4.8, "centre_eV": -5.18, "lower_mark_eV": -7.9, "upper_mark_eV": -1.8}}, "states_at_the_fermi_level_per_eV_per_atom": 0.36, "mean_states_per_eV_per_atom_in_ranges_from_the_fermi_level": {"−1.5 to 0 eV": 0.67, "−0.3 to 0 eV": 0.62, "0 to 0.3 eV": 0.51, "0 to 1.5 eV": 0.37}, "shares_at_the_fermi_level_percent": {"Ru 4d": 44, "O 2p": 34, "Ir 5d": 19, "the rest": 2}, "states_at_the_fermi_level_per_eV_per_atom_of_its_element": {"Ru 4d": 0.72, "Ir 5d": 0.62, "O 2p": 0.19}}, "ground_state": {"method": "r²SCAN", "program": "our DFT code", "energy_above_hull_meV_per_atom": 93, "magnetic_order": "ferrimagnetic"}, "notes_on_the_results": {"notes": ["Within 1.5 eV of the Fermi level the density of states, per eV and atom and averaged over about 0.1 eV, is highest (0.82) at −1.10 eV. It stays above half of that from −2.12 to −0.03 eV, which reaches beyond those 1.5 eV. Unaveraged, it is under 0.002, as in a gap or a very light band, from about +1.23 to +1.53 eV.", "The remaining notes are on the crystal's structure and ground state.", "Another structure of this formula, one from our own calculations in space group P4_2/mnm, lies 93 meV per atom below the crystal.", "Spin–orbit coupling takes the ground state's density of states at the Fermi level from 0.36 to 0.46 per eV per atom."]}, "run_times": {"this_property": ["Our DFT code, r²SCAN single point with density of states (27 atoms, 200 k-points, 1,215-point k-mesh for the density of states, spin-polarised): 3.2 min on 16 vCPUs (AMD EPYC)."]}}